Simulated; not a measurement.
{"formula": "Ba2Pd3AuIn4", "space_group": "P-4m2", "property": "orbital make-up of the electronic states", "method": {"name": "r²SCAN, with Löwdin's projections of the states", "program": "our DFT code", "known_error": "In our tests on 61 crystals, our DFT code and VASP agreed within 0.05 eV on a centre and 1 point on a share nine times in ten, but another choice of orbitals often changes a share by 10 to 60% of itself, and typically moves a centre by 0.1 eV, or by 0.3 for an early metal's d and 0.7 for a metal's p."}, "notes": ["Our DFT code projects the states on free atoms' orbitals, made orthogonal by Löwdin's method, and our own script averages over energy, so counts and shares are approximate.", "A shell's centre is the mean energy of the middle 80% of its filled states, over all its element's atoms, and its marks are the means around their 10% and 90% points. Its count includes its share of the bonds, so a formally empty shell has one too.", "Energies are from the Fermi level, and states are counted down to −12 eV, or −17 for Ba 5p, In 5s and In 5p. A shell may have gaps between its marks, so its centre is a mean and needn't be a level. Weight in a distant band can pull a mark far out, and the centre too.", "Densities of states are of both spins, and are converged to about 5%, except beside narrow peaks and in dips. Those at the Fermi level are averaged over about 0.1 eV, so beside a steep edge they take in its tail.", "The rest of the states lies in shells that aren't named, such as most elements' outer s, or in no orbital, as between the atoms. Most metals' empty p shells aren't projected on, so their neighbours' counts and shares take in part of that weight.", "The empty d shell of Ba is projected on for the shares, and not for the counts.", "The d shell of Ba is wide enough to take in part of the neighbours' states, so its weight at the Fermi level can be too high.", "These states are calculated without spin–orbit coupling, which would split Au 5d, Ba 5p and In 5p."], "structure": {"cell": {"a": 4.898, "c": 10.495}, "sites": [["Ba", "2g", 0, 0.5, 0.2397], ["Pd", "1a", 0, 0, 0], ["Pd", "2g", 0, 0.5, 0.6201], ["Au", "1b", 0.5, 0.5, 0], ["In", "1c", 0.5, 0.5, 0.5], ["In", "1d", 0, 0, 0.5], ["In", "2g", 0, 0.5, 0.8777]], "relaxed_in": "r²SCAN", "starting_structure": "a calculated one from the Alexandria database"}, "values": {"filled_shells": {"Ba 5p": {"electrons_per_atom": 6.0, "centre_eV": -13.71, "lower_mark_eV": -13.8, "upper_mark_eV": -13.2}, "Pd 4d": {"electrons_per_atom": 9.4, "centre_eV": -2.88, "lower_mark_eV": -3.8, "upper_mark_eV": -2.0}, "Au 5d": {"electrons_per_atom": 9.7, "centre_eV": -4.84, "lower_mark_eV": -5.6, "upper_mark_eV": -3.8}, "In 5s": {"electrons_per_atom": 1.4, "centre_eV": -5.46, "lower_mark_eV": -7.3, "upper_mark_eV": -1.3}, "In 5p": {"electrons_per_atom": 2.2, "centre_eV": -2.45, "lower_mark_eV": -6.4, "upper_mark_eV": -0.3}}, "states_at_the_fermi_level_per_eV_per_atom": 0.53, "mean_states_per_eV_per_atom_in_ranges_from_the_fermi_level": {"−1.5 to 0 eV": 0.43, "−0.3 to 0 eV": 0.52, "0 to 0.3 eV": 0.54, "0 to 1.5 eV": 0.5}, "shares_at_the_fermi_level_percent": {"In 5p": 53, "Ba 5d": 22, "Pd 4d": 10, "In 5s": 5, "Au 5d": 2, "the rest": 8}, "states_at_the_fermi_level_per_eV_per_atom_of_its_element": {"Ba 5d": 0.6, "Pd 4d": 0.18, "Au 5d": 0.084, "In 5s": 0.068, "In 5p": 0.7}}, "ground_state": {"method": "r²SCAN", "program": "our DFT code", "energy_above_hull_meV_per_atom": 22, "magnetic_order": "none"}, "notes_on_the_results": {"notes": ["Within 1.5 eV of the Fermi level the density of states, per eV and atom and averaged over about 0.1 eV, is highest (0.60) at +0.40 eV. Within 1.5 eV of the Fermi level it is lowest (0.33) at −0.85 eV."]}, "run_times": {"this_property": ["Our DFT code, r²SCAN single point with density of states, 2 runs (10 atoms, 196 k-points, 1,372-point k-mesh for the density of states): 49 to 53 s each on 16 vCPUs (AMD EPYC).", "Of these, the runs added for the analysis of the shells (methods run: r²SCAN) used 13 vCPU-minutes.", "Of these, the runs added for the analysis of the Fermi level (methods run: r²SCAN) used 14 vCPU-minutes.", "A calculation may also rest on runs that weren't added for it."]}}